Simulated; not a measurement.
{"formula": "ZnMnSi2O6", "space_group": "C2/c", "property": "relaxed structure and formation energy", "method": {"name": "r²SCAN+U (U = 1.7 eV on Mn)", "program": "dft", "known_error": "On oxides and halides with a U in our tests, it missed measured formation enthalpies by 0.03 eV per atom and volumes by 1% on average. Its competing phases and elements may have used any of our builds. Put on one zero, their energies agreed within 0.13 meV per atom in nine of ten, but about one magnetic run in fifty ended in another state."}, "notes": ["A learned potential took the relaxation's first steps, and DFT finished it. No distortion of lower symmetry was looked for, except any that an order of spins or orbitals brings, so the crystal may be unstable against one.", "The hull is built from a list of measured and predicted phases of these elements, in the same method. Most of those were relaxed by a learned potential and then loosely by DFT, which in a few left the potential's cell as it was.", "The energies of the metals with a U, and of O₂, F₂ and Cl₂, each have a shift that is fitted to measured formation enthalpies.", "A label such as O1 counts that element's sites, in the structure's order.", "The formation energy is relative to hcp Zn, Mn's fitted energy, diamond Si and O₂'s fitted energy.", "Our list of phases has no other structure of this formula, so none was compared.", "The relaxed crystal is itself among the listed phases, one from the Materials Project.", "Its gap is called direct or indirect in the zone of the magnetic cell, which is twice as large as the crystal's primitive cell and folds its bands.", "In our tests on oxides of divalent Mn or Ni, the gap in r²SCAN with a U was mostly too narrow, by up to 1.8 eV.", "r²SCAN+U can choose the wrong magnetic order, or give one to a crystal that really has none."], "values": {"formation_energy_eV_per_atom": -2.634, "energy_above_hull_meV_per_atom": 11, "band_gap_eV": 2.93, "gap_is_direct": true, "least_direct_gap_eV": 2.93, "density_g_per_cm3": 3.92, "volume_Å3_per_atom": 11.54, "magnetic_order": "antiferromagnetic", "kind_of_order_is_decided_in_this_method": true, "net_moment_μB_per_formula_unit": 0.0, "dimensions_of_bonding": 3, "is_polar": false, "nearest_neighbours_Å": {"Si–O": 1.61, "Zn–O": 1.91, "Mn–O": 2.12}, "neighbours": {"Zn": "4 O (2 at 1.91 and 2 at 2.04 Å) [ZnO₄, with angles of 93, 98 and 163°]", "Mn": "6 O (2 at 2.12, 2 at 2.17 and 2 at 2.34 Å) [MnO₆ octahedron, uneven bonds, angles 78 to 103°]", "Si": "4 O (1 at 1.61, 1 at 1.63 and 2 at 1.64 Å) [SiO₄ tetrahedron, angles 107 to 115°]", "O1": "1 Si at 1.61 Å, 1 Zn at 1.91 Å (Si–O–Zn 121°) and 1 Mn at 2.17 Å", "O2": "1 Si at 1.63 Å, 1 Zn at 2.04 Å and 2 Mn at 2.12 and 2.34 Å", "O3": "2 Si at 1.64 Å (142° apart)"}, "shortest_distances_of_other_pairs_Å": {"Zn–Mn": 2.94, "Zn–Si": 3.07, "Si–Si": 3.1, "Mn–Si": 3.31, "Mn–Mn": 3.34}, "lowest_mixture_of_other_formulas": [{"formula": "MnSiO3", "space_group": "P-1", "share_of_atoms": 0.5, "formation_energy_eV_per_atom": -2.711, "structure_is_from": "the Materials Project"}, {"formula": "Zn2SiO4", "space_group": "R-3", "share_of_atoms": 0.35, "formation_energy_eV_per_atom": -2.347, "structure_is_from": "the Materials Project"}, {"formula": "SiO2", "space_group": "P3_221", "share_of_atoms": 0.15, "formation_energy_eV_per_atom": -3.12, "structure_is_from": "the Materials Project"}], "energy_above_that_mixture_meV_per_atom": 11}, "structure": {"cell": {"a": 9.823, "b": 9.398, "c": 5.355, "beta": 110.96}, "sites": [["Zn", "4e", 0, 0.236, 0.25], ["Mn", "4e", 0, 0.8941, 0.25], ["Si", "8f", 0.1958, 0.4172, 0.7186], ["O", "8f", 0.1177, 0.266, 0.6167], ["O", "8f", 0.1265, 0.0867, 0.1627], ["O", "8f", 0.1451, 0.4756, 0.9599]], "relaxed_in": "r²SCAN+U (U = 1.7 eV on Mn)", "before_relaxation": {"source": "a calculated one from the Materials Project", "space_group": "C2/c", "cell": {"a": 9.989, "b": 9.537, "c": 5.409, "beta": 111.02}, "sites": [["Zn", "4e", 0, 0.237, 0.25], ["Mn", "4e", 0, 0.894, 0.25], ["Si", "8f", 0.197, 0.4174, 0.7194], ["O", "8f", 0.117, 0.2679, 0.6175], ["O", "8f", 0.1262, 0.0872, 0.1616], ["O", "8f", 0.1475, 0.4758, 0.9613]]}}, "notes_on_the_results": {"notes": ["Through its 4 O, Zn shares edges with 3 Mn, and corners with 4 Si. Through its 6 O, Mn shares edges with 3 Zn and 2 Mn, and corners with 6 Si. Through its 4 O, Si shares corners with 2 Zn, 3 Mn and 2 Si (Si–O–Si 142°).", "Occupations of the d shells' natural orbitals, out of 1 for each spin, with U = 1.7 eV on Mn: Mn, majority 1.00 × 3, 0.99 × 2 and minority 0.09, 0.07, 0.03, 0.02 × 2."]}, "run_times": {"relaxation_and_ground_state": ["r²SCAN+U single point, 14 runs (spin-polarised): from 12 s (20 atoms, 32 k-points, light settings) to 39 s (40 atoms, 16 k-points, light settings) on 4 vCPUs, summing to 5.3 min.", "r²SCAN+U single point (40 atoms, 84 k-points, spin-polarised): 4 s on one H100 GPU.", "r²SCAN+U relaxation (20 atoms, 40 k-points, spin-polarised, 7 steps): 21 s on 4 vCPUs (Intel Xeon 6975P-C).", "r²SCAN+U single point with band energies (40 atoms, 84 k-points, bands at 66 k-points, spin-polarised): 34 s on 16 vCPUs (AMD EPYC).", "r²SCAN+U single point with band energies (40 atoms, 84 k-points, bands at 10 k-points, spin-polarised): 4 s on one H100 GPU.", "Together these used 32 vCPU-minutes and 7 s of an H100."]}}